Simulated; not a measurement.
{"formula": "KNa6Au4", "space_group": "P-6m2", "property": "Mössbauer parameters", "of": {"nucleus": "197Au"}, "method": {"name": "r²SCAN", "program": "dft", "known_error": "Those of linear gold(I) were 11 to 38% too small, and those of square-planar gold(III) up to 1.9 mm/s off, most of all where the measured one is near zero."}, "notes": ["Spin–orbit coupling is left out, which can move the gradients at and beside Au. In our tests it moved some heavy elements' by next to nothing, and Bi's in Bi₂Se₃ by over half.", "The line was fitted to shifts from −1.47 to +2.45 mm/s, so one outside that range may be further off."], "caution": "Some of these results are doubtful; see the notes after them.", "structure": {"cell": {"a": 8.371, "c": 4.789}, "sites": [["K", "1a", 0, 0, 0], ["Na", "3j", 0.5337, 0.4663, 0], ["Na", "3k", 0.197, 0.803, 0.5], ["Au", "1c", "1/3", "2/3", 0], ["Au", "3k", 0.781, 0.219, 0.5]], "relaxed_in": "r²SCAN", "starting_structure": "a calculated one from the Alexandria database"}, "values": {"sites": {"Au1": {"isomer_shift_mm_per_s": null, "quadrupole_splitting_mm_per_s": -1.18, "Vzz_1e21_V_per_m2": -11.1, "asymmetry": 0, "Vzz_axis": "along c"}, "Au2": {"isomer_shift_mm_per_s": null, "quadrupole_splitting_mm_per_s": -1.7, "Vzz_1e21_V_per_m2": -15.3, "asymmetry": 0.55, "Vzz_axis": "at right angles to c"}}}, "ground_state": {"method": "r²SCAN", "program": "dft", "energy_above_hull_meV_per_atom": 35, "magnetic_order": "none"}, "notes_on_the_results": {"notes": ["The parameters are for atoms at rest. Velocities are for the γ ray of 77.3 keV. The splitting has the sign of eQVzz, for the ground level's tabulated quadrupole moment Q of +547 mb (Stone, IAEA, INDC(NDS)-0833, 2021). A site's number counts its element's sites in the structure's order.", "At Au1 the isomer shift comes out as +6.91 mm/s.", "At Au2 the isomer shift comes out as +5.65 mm/s.", "At Au2, a coarser mesh of k-points changes the quadrupole splitting by 0.08 mm/s.", "By Löwdin's projections in the DFT code, Au1's d orbitals hold 9.93 electrons, and dxy + dx²−y² − (dxz + dyz)/2 − dz² is 0.00, with z along the axis of Vzz; Au2's d orbitals hold 9.90 electrons, and dxy + dx²−y² − (dxz + dyz)/2 − dz² is +0.01, with z along the axis of Vzz. These counts move charge from anions to cations, so they compare only between sites with like neighbours, and to about 0.03 electron. A positive imbalance makes Vzz more positive, but uneven p orbitals, which aren't counted, often outweigh it.", "The isomer shift is against a source in Pt, from the density at the nucleus by a straight line that is fitted to the measured shifts of 12 sites. It misses those by nearly a fifth of their range, so the shift isn't given as a value."]}, "run_times": {"this_property": ["r²SCAN single point with electric field gradients (11 atoms, 832 k-points): 55 s on 4 vCPUs (Intel Xeon).", "r²SCAN single point with electric field gradients on a coarser k-mesh as a check (11 atoms, 396 k-points): 34 s on 4 vCPUs (Intel Xeon).", "r²SCAN single point (11 atoms, 360 k-points): 46 s on 4 vCPUs (Intel Xeon).", "Together these used 9.0 vCPU-minutes."]}}